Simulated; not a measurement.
{"formula": "Ca3Pd2As4", "space_group": "C2/m", "property": "Bader charges", "method": {"name": "r²SCAN, with Bader's analysis of the density", "program": "our DFT code", "known_error": "In our tests on over 100 crystals, our DFT code's and VASP's mean charges of an element differed by 0.01 e in the median, and by about 0.3 e at most, in perchlorates, where our DFT code's match a calculation with all the electrons."}, "notes": ["Sites are numbered by element in the order of the structure's list, and are given only where an element's atoms differ by 0.05 e or more.", "A Bader charge is not an oxidation state: in a salt it's usually smaller, and in an alloy it also counts how the atoms share the space.", "Our own script averages the atoms' charges, and gives any maximum of the density on a bond between two like atoms of a non-metal or metalloid to those atoms.", "Electrons between the atoms, as in an electride, count as an atom's unless the density has a maximum there."], "caution": "The crystal's structure or ground state is in some doubt; see the notes after the results.", "structure": {"cell": {"a": 10.799, "b": 4.395, "c": 8.171, "beta": 105.41}, "sites": [["Ca", "2a", 0, 0, 0], ["Ca", "4i", 0.3774, 0, 0.3046], ["Pd", "4i", 0.3074, 0, 0.6331], ["As", "4i", 0.078, 0, 0.4026], ["As", "4i", 0.2879, 0, 0.9372]], "relaxed_in": "r²SCAN", "starting_structure": "a calculated one from the Alexandria database"}, "values": {"mean_charges_e": {"Ca": 1.4, "Pd": -0.46, "As": -0.82}, "charges_of_unlike_sites_e": {"As1": -0.76, "As2": -0.89}, "mean_basin_volumes_Å3": {"Ca": 13.7, "Pd": 20.8, "As": 26.0}}, "ground_state": {"method": "r²SCAN", "program": "our DFT code", "energy_above_hull_meV_per_atom": 75, "magnetic_order": "none"}, "notes_on_the_results": {"notes": ["The remaining notes are on the crystal's structure and ground state.", "Started from a learned potential's guess instead, DFT relaxes the crystal into another form, with space group C2/m and 21.61 Å³ per atom, which is 43 meV per atom lower.", "Another structure of this formula, one from Alexandria in space group C2/m too but with its atoms arranged differently, lies 43 meV per atom below the crystal."]}, "run_times": {"this_property": ["Our DFT code, r²SCAN single point with Bader charges (9 atoms, 480 k-points): 13 s on 16 vCPUs (Intel Xeon)."]}}